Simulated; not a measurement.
{"formula": "Co2Te", "space_group": "Cmcm", "property": "band gap", "method": {"name": "HSE06, without phonons or spin–orbit coupling", "program": "dft", "known_error": "In our tests HSE06 left no gap in two magnets that are measured to have one of about 1 eV or more."}, "notes": ["The calculation keeps the crystal's symmetry, so it could miss a gap that needs orbitals or charges to order, or atoms to pair.", "The remaining notes are on the crystal's structure and ground state.", "r²SCAN+rVV10 can give a metal moments that are too large, or that the real one lacks, and can choose the wrong order.", "r²SCAN puts the magnetic metals Cr, Fe and Co too low in energy beside many of their compounds, so this crystal's energy above the hull may be too high."], "caution": "The crystal's structure or ground state is in some doubt; see the notes after the results.", "values": {"band_gap_eV": 0.0}, "structure": {"cell": {"a": 3.657, "b": 16.057, "c": 3.665}, "sites": [["Co", "4c", 0, 0.045, 0.25], ["Co", "4c", 0, 0.4522, 0.25], ["Te", "4c", 0, 0.6586, 0.25]], "relaxed_in": "r²SCAN+rVV10", "starting_structure": "a calculated one from the Alexandria database"}, "ground_state": {"method": "r²SCAN+rVV10", "program": "dft", "energy_above_hull_meV_per_atom": 133, "band_gap_eV": 0.0, "band_gap_with_spin_orbit_eV": 0.0, "magnetic_order": "ferromagnetic", "kind_of_order_is_decided_in_this_method": false}, "notes_on_the_results": {"notes": ["Neither spin has a gap at the Fermi level in HSE06.", "The remaining notes are on the crystal's structure and ground state.", "The magnetic order is undecided, since the lowest states are too close to rank with confidence."]}, "run_times": {"this_property": ["HSE06 single point with band energies, 2 runs (6 atoms, 216 k-points, bands at 11 k-points, spin-polarised): 65 s to 1.7 min each on 16 vCPUs (AMD EPYC).", "PBEsol+U single point, 4 runs (6 atoms, 36 k-points, spin-polarised): 6 to 15 s each on 4 vCPUs (AMD EPYC), summing to 37 s.", "PBEsol+U search for the lowest filling of the orbitals (6 atoms, 36 k-points, spin-polarised, light settings): 57 s on 4 vCPUs (AMD EPYC).", "PBEsol+U single point (6 atoms, 36 k-points, spin-polarised): 13 s on 4 vCPUs (AMD EPYC).", "Together these used 52 vCPU-minutes."]}}